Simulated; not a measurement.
{"formula": "Cs3Tl2InCl6", "space_group": "C2/m", "property": "spin–orbit splittings at the band edges", "method": {"name": "r²SCAN with spin–orbit coupling", "program": "our DFT code", "known_error": "In our tests on 11 semiconductors with no atom heavier than tellurium, r²SCAN's split-off energies were typically 5% under the measured ones (in Carrier and Wei, arXiv:cond-mat/0403409), while its gaps are usually too narrow, and its spin splittings have had only one test against measurement (Sakano et al., arXiv:1205.3005)."}, "notes": ["The bands, and so the gap, were made self-consistent with spin–orbit coupling, with no atom moved.", "The crystal has an inversion, which with time reversal keeps every level twofold, so no band's spins are split.", "Coordinates of k are in the reciprocal axes of the conventional cell.", "The remaining notes are on the crystal's structure and ground state.", "Without spin–orbit coupling, the gap in r²SCAN+rVV10 of a halide of Tl or Pb is typically about 10% too narrow.", "With spin–orbit coupling a gap in r²SCAN+rVV10 is usually too narrow, so it needn't be nearer the real one than the gap without."], "structure": {"cell": {"a": 8.164, "b": 14.141, "c": 8.044, "beta": 109.77}, "sites": [["Cs", "2a", 0, 0, 0], ["Cs", "4g", 0, 0.3333, 0], ["Tl", "4h", 0, 0.1667, 0.5], ["In", "2d", 0, 0.5, 0.5], ["Cl", "4i", 0.2429, 0, 0.7267], ["Cl", "8j", 0.2419, 0.3337, 0.7267]], "relaxed_in": "r²SCAN+rVV10", "starting_structure": "a calculated one from the Alexandria database"}, "values": {"r²SCAN_gap_without_the_coupling_eV": 3.19, "r²SCAN_gap_with_the_coupling_eV": 3.05, "valence_top_at": "zone-boundary point k = (0, 0, 0.5)", "conduction_bottom_at": "zone-boundary point k = (0, 0, 0.5)", "valence_spin_splitting_meV": 0, "valence_spin_splitting_coefficient_α_eV_Å": 0, "conduction_spin_splitting_meV": 0, "conduction_spin_splitting_coefficient_α_eV_Å": 0}, "ground_state": {"method": "r²SCAN+rVV10", "program": "our DFT code", "energy_above_hull_meV_per_atom": 76, "magnetic_order": "none"}, "repeats": [{"of": "a study of the band edges with spin–orbit coupling", "report": ["VASP calculated the crystal again in r²SCAN with spin–orbit coupling, self-consistently and with no atom moved. VASP's levels were taken at the k-points of our DFT code's edges. The bands without the coupling are our DFT code's.", "Band gap with the coupling: 3.08 eV, direct, at the zone-boundary point k = (0, 0, 0.5). Here k is in the reciprocal axes of the conventional cell.", "Without the coupling, neither edge is a threefold level that lies clear of the other bands, so no split-off energy is given.", "The crystal has an inversion, which with time reversal keeps every level twofold, so no band's spins are split."]}], "notes_on_the_results": {"notes": ["Without the coupling, neither edge is a threefold level that lies clear of the other bands, so no split-off energy is given."]}, "run_times": {"this_property": ["Our DFT code, r²SCAN single point, 2 runs (12 atoms): 12 s (3×3×3 k-mesh) and 27 s (96 k-points) on 4 vCPUs (Intel Xeon).", "Our DFT code, r²SCAN single point with band energies (12 atoms, 3×3×3 k-mesh, bands at 76 k-points): 15 s on 16 vCPUs (Intel Xeon).", "Our DFT code, r²SCAN single point with band energies (12 atoms, 3×3×3 k-mesh, bands at 17 k-points): 19 s on 4 vCPUs (Intel Xeon).", "Our DFT code, r²SCAN+SOC single point with band energies (12 atoms, 3×3×3 k-mesh, with a search for the band edges over many further k-points): 13 s on 16 vCPUs (Intel Xeon).", "Together these used 11 vCPU-minutes."]}}